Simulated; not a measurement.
{"fragment": "RuH2(PF3)4", "formula": "RuP4H2F12", "covered_by": "Al*, 24 in the cell, or 14.9 a nm²", "face": "RuAl(100)", "about": "Part of a network of reactions for the thermal atomic layer deposition of RuAl on itself. The slab was cut from the crystal at rev-vdW-DF2's lattice (a = 2.993 Å), and is 8.8 Å thick, with its lowest 57% of atoms held and Al outermost. In rev-vdW-DF2 it had the lowest surface energy of 8 endings of 5 low-index faces that aren't polar, each in its smallest cell, at chemical potentials midway between those of the film's equilibria with its two neighbouring solids. In rev-vdW-DF2's tests of this slab with Cl, CO and an adatom, a finer k-mesh than the energies' moved an energy of adsorption by up to 0.02 eV (0.9%), a wider cell (where the site was the same) by 0.02 eV (0.9%), and more held layers by 0.02 eV (1.2%), where the percentages are of those energies' mean size.", "method": "Plane-wave PAW DFT in our DFT code. rev-vdW-DF2 made the structures and vibrations, from starts that learned potentials proposed, and r²SCAN+rVV10, optB88-vdW and RPBE are single points on those structures. optB88-vdW is close kin to rev-vdW-DF2, so their agreement shows little. RPBE has no dispersion, so it binds large fragments too weakly, to the slab and to each other. A star marks what is adsorbed. Energies are electronic, with no zero-point energy unless they say so. PET-MAD ran with D3 dispersion. The slab is Al72Ru54, with its lowest 72 atoms held, in a cell of 1.61 nm² by 32.5 Å, with a dipole correction. Its k-mesh is 2×2 shifted for structures and 3×3 for energies, which are extrapolated from a Gaussian smearing of 0.2 eV. Each energy had a search for lower electronic states. rev-vdW-DF2's also tested for a magnet, and the other methods have spin only where it found one. In a bond or a structure the slab's atoms are marked (s) and the layer's (l), and z is from the slab's highest atom under the layer alone. Atoms count as bonded within 1.22 times the sum of their covalent radii plus 0.1 Å, and hollows of different stacking aren't told apart. Wavenumbers are with the slab held still, so by the reduced mass the stretch of a bond to one of its atoms is too low, by up to about half where that atom is much the lighter. The layer is held still too, so the stretch of a heavy atom's bond to one of its light atoms can be several times too low. The layer serves as the surface. Its atoms stay near their places in the lowest arrangement found in which all touch the slab, and none of the slab's moves by over about 1.8 Å. Each energy is taken against that layer alone. Whatever the equation names is added to the whole layer. Whether such a layer would form, or last at a process's temperature, isn't tested here.", "the_layer_alone_in_rev-vdW-DF2": {"copies_by_their_bonds": {"Al to 4 Al and 1 Ru": 12, "Al to 4 Al": 6, "no bond to the slab": 6}, "contacts_of_bonding_length_between_copies": {"Al–Al": 60}}, "known_errors": ["Against 9 binding energies of H, O and small molecules on Ru, Rh and Ir, derived from measurements, the mean absolute error was 0.33 eV (29% of the mean size) in rev-vdW-DF2, 0.49 (43%) in r²SCAN+rVV10, 0.33 (29%) in optB88-vdW and 0.29 (25%) in RPBE. In rev-vdW-DF2, all of them were too strong. RPBE's error is mostly that of NH₃ and two alkanes, which it binds too weakly or not at all. In rev-vdW-DF2, 7 differences between them of over 0.2 eV (0.61 on average) were 25% off, and 100% had the right sign. So rev-vdW-DF2 missed our pass mark (0.2 eV and 25%, with differences under 50% off and 85% right in sign). Trends between faces are barely tested. No measured case had a halogen, a precursor or a large ligand, or was on Mo or a compound.", "In all 26 whole reactions that were checked against tabulated enthalpies (of metal halides, carbonyls and RuO₄), all four methods put the way from the gaseous precursor to the film too far uphill, by a mean 1.6 to 1.9 eV a molecule (47% to 57% of the mean size). Their spread doesn't show this error, and how it's shared among the steps is unknown.", "That check is of clean faces. Among spectators only two values were checked, water's binding among O on Ru and CO's barrier to burning among O on Rh (with 0.44 of a layer, against the measured 0.5), and the mean absolute error was 0.18 eV (20% of the mean size) in rev-vdW-DF2, 0.33 (37%) in r²SCAN+rVV10, 0.18 (21%) in optB88-vdW and 0.27 (30%) in RPBE. These are too few for a pass.", "A lower arrangement may exist. A fragment that is no step's reactant has seldom had such a start.", "Of 161 random states and tops on covered faces, a search twice as long from another seed found one lower by over 0.1 eV for 29 (18%), by 1.12 eV at most, and only a higher one for 25. It found one for 1 of the 2 that had none.", "In 14 random cases with no spin in the narrower cells, VASP's r²SCAN+rVV10 gave the saddles' heights over their two ends within 0.008 eV of this program's on average (1.0% of their mean size), and 0.04 eV at worst."], "search": "The learned potential PET-MAD relaxed 112 starts, and then 96 changes to the lowest. The starts brought the free molecule down onto the layer, so a lower form may lie behind a barrier. Another learned potential relaxed the lowest again, with more starts. DFT relaxed 4 of the proposed structures.", "reaction": "RuH2(PF3)4(g) → RuH2(PF3)4*", "its_energy_eV": {"covered": {"rev-vdW-DF2": -0.63, "r²SCAN+rVV10": -0.67, "optB88-vdW": -0.84, "RPBE": 0.44, "range": "1.28 eV, 198% of their mean size (0.21 eV without RPBE)", "signs": "differ, but only by RPBE's"}, "clean": {"rev-vdW-DF2": -0.64, "r²SCAN+rVV10": -0.71, "optB88-vdW": -0.83, "RPBE": 0.33}}, "rise_from_the_clean_face_eV": {"rev-vdW-DF2": 0.01, "r²SCAN+rVV10": 0.04, "optB88-vdW": -0.01, "RPBE": 0.11, "range": "0.12 eV, of values near zero (0.05 eV without RPBE)", "signs": "too near zero to tell"}, "in_rev-vdW-DF2": {"bonded": "no bond to the slab", "bonded_on_the_clean_face": "no bond to the slab", "bonds_to_the_slab_Å": "none, and the nearest contact is 3.50 Å", "own_bonds_Å": {"Ru1–P3": 2.24, "F2–P3": 1.57, "P3–F4": 1.58, "P3–F5": 1.57, "Ru1–P7": 2.26, "F6–P7": 1.58, "P7–F8": 1.58, "P7–F9": 1.58, "Ru1–P11": 2.24, "F10–P11": 1.57, "P11–F12": 1.57, "P11–F13": 1.58, "Ru1–P15": 2.26, "F14–P15": 1.58, "P15–F16": 1.58, "P15–F17": 1.58, "Ru1–H18": 1.65, "Ru1–H19": 1.65}, "bader_charge_e": -0.17, "bader_charges_e": {"Ru1": 0.16, "F2": -0.81, "P3": 2.43, "F4": -0.79, "F5": -0.81, "F6": -0.8, "P7": 2.38, "F8": -0.79, "F9": -0.8, "F10": -0.81, "P11": 2.43, "F12": -0.81, "F13": -0.79, "F14": -0.79, "P15": 2.38, "F16": -0.8, "F17": -0.8}, "work_function_eV": {"the_layer_alone": 4.27, "with_it": 4.25}, "wavenumbers_cm-1": "12 12 17 20 21 23 23 37 38 39 51 62 63 67 69 152 176 181 206 208 208 212 212 213 271 283 293 333 341 344 356 363 366 374 377 476 477 485 507 526 667 701 718 804 809 818 824 827 831 837 849 856 857 862 893 1860 1879", "structure_Å": "Ru1 0.00 0.00 5.99; F2 2.91 1.20 4.97; P3 1.58 1.57 5.72; F4 2.22 2.22 7.00; F5 1.23 2.89 4.95; F6 2.81 -1.10 7.35; P7 1.24 -1.24 7.42; F8 1.08 -1.14 8.98; F9 1.16 -2.81 7.30; F10 -2.90 -1.23 4.96; P11 -1.57 -1.58 5.72; F12 -1.20 -2.91 4.97; F13 -2.21 -2.22 7.01; F14 -1.20 1.21 8.91; P15 -1.28 1.29 7.34; F16 -2.85 1.17 7.20; F17 -1.17 2.85 7.19; H18 -0.75 0.75 4.72; H19 0.79 -0.79 4.77"}, "doubts": ["Some of these results are doubtful; see the notes after them."], "notes_on_the_results": {"doubts": ["In rev-vdW-DF2 3 of 4 starts of RuH2(PF3)4* on the clean face didn't stay as they were. The lowest of those became RuH2(PF2)2(PF3)2* + 2 F*, 5.17 eV below the given state, which may be short-lived.", "The layer itself may not last. In rev-vdW-DF2 a structure of it in which a copy rose out of contact with the slab lay 0.27 eV lower, and was set aside."]}, "run_times": ["a search for a fragment's layers with the learned potential PET-MAD (162 atoms): 1,801 s on 16 vCPUs (AMD EPYC).", "anneals by molecular dynamics, and relaxations with a learned potential, and not DFT (150 atoms): 136 s on one shared H100.", "relaxations with a learned potential, and not DFT, 2 runs (150 to 169 atoms): 1 to 21 s each on one shared H100.", "rev-vdW-DF2 relaxation of a slab in our DFT code, 8 runs (150 to 169 atoms): 68 to 717 s each on 16 vCPUs (AMD EPYC, Intel Xeon).", "rev-vdW-DF2 single point on a slab in our DFT code, with a search for lower electronic states, 3 runs (150 atoms): 96 to 552 s each on 16 vCPUs (AMD EPYC, Intel Xeon).", "a search for a fragment's poses with the learned potential PET-MAD (169 atoms): 2,036 s on 16 vCPUs (AMD EPYC).", "r²SCAN+rVV10 single point on a slab in our DFT code, with a search for lower electronic states, 2 runs (150 to 169 atoms): 295 to 366 s each on 16 vCPUs (AMD EPYC).", "optB88-vdW single point on a slab in our DFT code, with a search for lower electronic states, 2 runs (150 to 169 atoms): 342 to 353 s each on 16 vCPUs (Intel Xeon).", "RPBE single point on a slab in our DFT code, with a search for lower electronic states, 2 runs (150 to 169 atoms): 97 to 125 s each on 16 vCPUs (AMD EPYC, Intel Xeon).", "a run of our DFT code that needed more memory (169 atoms): 288 s on 16 vCPUs (AMD EPYC).", "rev-vdW-DF2 single point on a slab in our DFT code, with a search for lower electronic states (169 atoms): 235 s on 32 vCPUs (AMD EPYC).", "rev-vdW-DF2 force constants of an adsorbate by finite differences in our DFT code, 4 runs (169 atoms): 1,041 to 2,424 s each on 16 vCPUs (AMD EPYC, Intel Xeon)."]}